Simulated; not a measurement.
{"formula": "Ta2Co2Zn", "space_group": "P4/mbm", "property": "Bader charges", "method": {"name": "r²SCAN, with Bader's analysis of the density", "program": "our DFT code", "known_error": "In our tests on over 100 crystals, our DFT code's and VASP's mean charges of an element differed by 0.01 e in the median, and by about 0.3 e at most, in perchlorates, where our DFT code's match a calculation with all the electrons."}, "notes": ["A Bader charge is not an oxidation state: in a salt it's usually smaller, and in an alloy it also counts how the atoms share the space.", "Our own script averages the atoms' charges, and gives any maximum of the density on a bond between two like atoms of a non-metal or metalloid to those atoms.", "Electrons between the atoms, as in an electride, count as an atom's unless the density has a maximum there.", "The values leave out spin–orbit coupling.", "The remaining notes are on the crystal's structure and ground state.", "r²SCAN puts the magnetic metals Cr, Fe and Co too low in energy beside many of their compounds, so one that has been made can seem unstable, most of all where that element is among its competing phases.", "r²SCAN can give a metal moments that are too large, or that the real one lacks, and can choose the wrong order."], "values": {"mean_charges_e": {"Ta": 1.13, "Co": -1.07, "Zn": -0.13}, "mean_basin_volumes_Å3": {"Ta": 14.2, "Co": 14.1, "Zn": 14.5}}, "structure": {"cell": {"a": 6.897, "c": 2.988}, "sites": [["Ta", "4g", 0.1695, 0.6695, 0], ["Co", "4h", 0.371, 0.871, 0.5], ["Zn", "2b", 0, 0, 0.5]], "relaxed_in": "r²SCAN", "starting_structure": "a calculated one from the Alexandria database"}, "ground_state": {"method": "r²SCAN", "program": "our DFT code", "energy_above_hull_meV_per_atom": 107, "magnetic_order": "antiferromagnetic"}, "run_times": {"this_property": ["Our DFT code, r²SCAN single point with Bader charges (10 atoms, 600 k-points, spin-polarised): 67 s on 16 vCPUs (Intel Xeon)."]}}